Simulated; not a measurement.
{"formula": "CsAs3O8", "space_group": "C2/c", "property": "infrared spectrum", "method": {"name": "r²SCAN, from the harmonic vibrations at Γ and the Born charges", "program": "dft", "known_error": "In our tests of r²SCAN on 200 measured infrared and Raman lines of 41 crystals, half of the frequencies were within 1.6% and nine in ten within 7%, soft ones worst, but no intensity was compared with a measurement."}, "notes": ["By symmetry, the optical modes are 17Ag + 19Bg, seen in Raman spectra alone; and 16Au + 17Bu, seen in infrared spectra alone.", "Only a few kinds of bond are examined in naming a mode's motion, so it may also stretch others.", "The lines are at their harmonic, transverse frequencies. Stability away from Γ wasn't calculated. Intensities are areas, averaged over directions and for a mole of the formula as it's written. A relative one has the largest as 100, and is null where symmetry forbids the line. Brackets give the direction of the field that is absorbed. Only the main shares of the kinetic energy are given.", "The remaining notes are on the crystal's structure and ground state.", "The gap in r²SCAN is typically 20 to 30% too narrow, by our tests."], "values": {"infrared_active_lines": 33, "strongest_line_cm-1": 499, "its_intensity_km_per_mol": 903, "total_intensity_km_per_mol": 7379, "highest_polar_longitudinal_frequency_cm-1": 895, "lines": [{"frequency_cm-1": 43, "symmetry": "Bg", "relative_intensity": null, "raman_active": true, "kinetic_energy": "Cs 100%"}, {"frequency_cm-1": 49, "symmetry": "Ag", "relative_intensity": null, "raman_active": true, "kinetic_energy": "Cs 100%"}, {"frequency_cm-1": 49, "symmetry": "Bu (⊥ b)", "relative_intensity": 2, "raman_active": false, "kinetic_energy": "Cs 72%, As 17%"}, {"frequency_cm-1": 53, "symmetry": "Au (∥ b)", "relative_intensity": 2, "raman_active": false, "kinetic_energy": "Cs 72%, As 18%"}, {"frequency_cm-1": 65, "symmetry": "Bu (⊥ b)", "relative_intensity": 2, "raman_active": false, "kinetic_energy": "Cs 70%, As 18%"}, {"frequency_cm-1": 68, "symmetry": "Bg", "relative_intensity": null, "raman_active": true, "kinetic_energy": "Cs 66%, O 28%"}, {"frequency_cm-1": 77, "symmetry": "Bg", "relative_intensity": null, "raman_active": true, "kinetic_energy": "O 53%, Cs 34%"}, {"frequency_cm-1": 133, "symmetry": "Bu (⊥ b)", "relative_intensity": 2, "raman_active": false, "kinetic_energy": "As 71%, O 27%"}, {"frequency_cm-1": 145, "symmetry": "Bg", "relative_intensity": null, "raman_active": true, "kinetic_energy": "As 75%, O 25%"}, {"frequency_cm-1": 146, "symmetry": "Au (∥ b)", "relative_intensity": 7, "raman_active": false, "kinetic_energy": "O 65%, As 35%"}, {"frequency_cm-1": 164, "symmetry": "Bg", "relative_intensity": null, "raman_active": true, "kinetic_energy": "As 59%, O 41%"}, {"frequency_cm-1": 175, "symmetry": "Ag", "relative_intensity": null, "raman_active": true, "kinetic_energy": "As 77%, O 23%"}, {"frequency_cm-1": 190, "symmetry": "Bg", "relative_intensity": null, "raman_active": true, "kinetic_energy": "As 68%, O 32%"}, {"frequency_cm-1": 195, "symmetry": "Au (∥ b)", "relative_intensity": 1, "raman_active": false, "kinetic_energy": "O 56%, As 44%"}, {"frequency_cm-1": 207, "symmetry": "Ag", "relative_intensity": null, "raman_active": true, "kinetic_energy": "O 61%, As 39%"}, {"frequency_cm-1": 212, "symmetry": "Bu (⊥ b)", "relative_intensity": 12, "raman_active": false, "kinetic_energy": "O 58%, As 42%"}, {"frequency_cm-1": 214, "symmetry": "Bg", "relative_intensity": null, "raman_active": true, "kinetic_energy": "As 59%, O 41%"}, {"frequency_cm-1": 218, "symmetry": "Bu (⊥ b)", "relative_intensity": 7, "raman_active": false, "kinetic_energy": "O 83%, As 17%"}, {"frequency_cm-1": 233, "symmetry": "Ag", "relative_intensity": null, "raman_active": true, "kinetic_energy": "O 59%, As 41%"}, {"frequency_cm-1": 238, "symmetry": "Bu (⊥ b)", "relative_intensity": 3, "raman_active": false, "kinetic_energy": "As 54%, O 46%"}, {"frequency_cm-1": 249, "symmetry": "Ag", "relative_intensity": null, "raman_active": true, "kinetic_energy": "O 78%, As 22%"}, {"frequency_cm-1": 271, "symmetry": "Au (∥ b)", "relative_intensity": 2, "raman_active": false, "kinetic_energy": "As 56%, O 44%"}, {"frequency_cm-1": 287, "symmetry": "Bg", "relative_intensity": null, "raman_active": true, "kinetic_energy": "O 83%, As 17%"}, {"frequency_cm-1": 299, "symmetry": "Au (∥ b)", "relative_intensity": 23, "raman_active": false, "kinetic_energy": "O 92%"}, {"frequency_cm-1": 308, "symmetry": "Bu (⊥ b)", "relative_intensity": 0, "raman_active": false, "kinetic_energy": "O 52%, As 48%"}, {"frequency_cm-1": 312, "symmetry": "Au (∥ b)", "relative_intensity": 0, "raman_active": false, "kinetic_energy": "O 53%, As 47%"}, {"frequency_cm-1": 314, "symmetry": "Ag", "relative_intensity": null, "raman_active": true, "kinetic_energy": "O 63%, As 37%"}, {"frequency_cm-1": 325, "symmetry": "Bg", "relative_intensity": null, "raman_active": true, "kinetic_energy": "O 78%, As 22%"}, {"frequency_cm-1": 336, "symmetry": "Bu (⊥ b)", "relative_intensity": 70, "raman_active": false, "kinetic_energy": "O 84%, As 16%"}, {"frequency_cm-1": 345, "symmetry": "Ag", "relative_intensity": null, "raman_active": true, "kinetic_energy": "O 93%"}, {"frequency_cm-1": 365, "symmetry": "Au (∥ b)", "relative_intensity": 56, "raman_active": false, "kinetic_energy": "O 70%, As 30%"}, {"frequency_cm-1": 374, "symmetry": "Bg", "relative_intensity": null, "raman_active": true, "kinetic_energy": "As 57%, O 43%"}, {"frequency_cm-1": 385, "symmetry": "Bu (⊥ b)", "relative_intensity": 8, "raman_active": false, "kinetic_energy": "O 93%"}, {"frequency_cm-1": 398, "symmetry": "Ag", "relative_intensity": null, "raman_active": true, "kinetic_energy": "O 55%, As 45%"}, {"frequency_cm-1": 399, "symmetry": "Bu (⊥ b)", "relative_intensity": 33, "raman_active": false, "kinetic_energy": "O 92%"}, {"frequency_cm-1": 404, "symmetry": "Bg", "relative_intensity": null, "raman_active": true, "kinetic_energy": "O 80%, As 20%", "motion": "stretches As–O"}, {"frequency_cm-1": 406, "symmetry": "Au (∥ b)", "relative_intensity": 17, "raman_active": false, "kinetic_energy": "O 71%, As 29%"}, {"frequency_cm-1": 416, "symmetry": "Bg", "relative_intensity": null, "raman_active": true, "kinetic_energy": "O 86%"}, {"frequency_cm-1": 432, "symmetry": "Ag", "relative_intensity": null, "raman_active": true, "kinetic_energy": "As 57%, O 43%"}, {"frequency_cm-1": 462, "symmetry": "Ag", "relative_intensity": null, "raman_active": true, "kinetic_energy": "O 86%", "motion": "stretches As–O"}, {"frequency_cm-1": 499, "symmetry": "Bu (⊥ b)", "relative_intensity": 100, "raman_active": false, "kinetic_energy": "O 76%, As 24%", "motion": "stretches As–O"}, {"frequency_cm-1": 512, "symmetry": "Au (∥ b)", "relative_intensity": 4, "raman_active": false, "kinetic_energy": "O 82%, As 18%"}, {"frequency_cm-1": 520, "symmetry": "Bg", "relative_intensity": null, "raman_active": true, "kinetic_energy": "O 84%, As 16%", "motion": "stretches As–O"}, {"frequency_cm-1": 527, "symmetry": "Au (∥ b)", "relative_intensity": 38, "raman_active": false, "kinetic_energy": "O 94%"}, {"frequency_cm-1": 540, "symmetry": "Ag", "relative_intensity": null, "raman_active": true, "kinetic_energy": "O 75%, As 25%"}, {"frequency_cm-1": 558, "symmetry": "Ag", "relative_intensity": null, "raman_active": true, "kinetic_energy": "O 94%", "motion": "stretches As–O"}, {"frequency_cm-1": 563, "symmetry": "Bg", "relative_intensity": null, "raman_active": true, "kinetic_energy": "O 94%", "motion": "stretches As–O"}, {"frequency_cm-1": 568, "symmetry": "Au (∥ b)", "relative_intensity": 51, "raman_active": false, "kinetic_energy": "O 91%", "motion": "stretches As–O"}, {"frequency_cm-1": 568, "symmetry": "Bu (⊥ b)", "relative_intensity": 50, "raman_active": false, "kinetic_energy": "O 88%", "motion": "stretches As–O"}, {"frequency_cm-1": 586, "symmetry": "Bu (⊥ b)", "relative_intensity": 27, "raman_active": false, "kinetic_energy": "O 91%", "motion": "stretches As–O"}, {"frequency_cm-1": 618, "symmetry": "Ag", "relative_intensity": null, "raman_active": true, "kinetic_energy": "O 95%", "motion": "stretches As–O"}, {"frequency_cm-1": 621, "symmetry": "Bg", "relative_intensity": null, "raman_active": true, "kinetic_energy": "O 92%", "motion": "stretches As–O"}, {"frequency_cm-1": 624, "symmetry": "Au (∥ b)", "relative_intensity": 51, "raman_active": false, "kinetic_energy": "O 92%", "motion": "stretches As–O"}, {"frequency_cm-1": 656, "symmetry": "Bu (⊥ b)", "relative_intensity": 80, "raman_active": false, "kinetic_energy": "O 83%, As 17%", "motion": "stretches As–O"}, {"frequency_cm-1": 676, "symmetry": "Bu (⊥ b)", "relative_intensity": 26, "raman_active": false, "kinetic_energy": "O 86%", "motion": "stretches As–O"}, {"frequency_cm-1": 688, "symmetry": "Au (∥ b)", "relative_intensity": 0, "raman_active": false, "kinetic_energy": "O 78%, As 22%", "motion": "stretches As–O"}, {"frequency_cm-1": 693, "symmetry": "Bg", "relative_intensity": null, "raman_active": true, "kinetic_energy": "O 77%, As 23%", "motion": "stretches As–O"}, {"frequency_cm-1": 725, "symmetry": "Ag", "relative_intensity": null, "raman_active": true, "kinetic_energy": "O 99%", "motion": "stretches As–O"}, {"frequency_cm-1": 732, "symmetry": "Bg", "relative_intensity": null, "raman_active": true, "kinetic_energy": "O 95%", "motion": "stretches As–O"}, {"frequency_cm-1": 743, "symmetry": "Au (∥ b)", "relative_intensity": 0, "raman_active": false, "kinetic_energy": "O 94%", "motion": "stretches As–O"}, {"frequency_cm-1": 759, "symmetry": "Ag", "relative_intensity": null, "raman_active": true, "kinetic_energy": "O 92%", "motion": "stretches As–O"}, {"frequency_cm-1": 790, "symmetry": "Ag", "relative_intensity": null, "raman_active": true, "kinetic_energy": "O 87%", "motion": "stretches As–O"}, {"frequency_cm-1": 793, "symmetry": "Bu (⊥ b)", "relative_intensity": 64, "raman_active": false, "kinetic_energy": "O 82%, As 18%", "motion": "stretches As–O"}, {"frequency_cm-1": 798, "symmetry": "Bg", "relative_intensity": null, "raman_active": true, "kinetic_energy": "O 85%, As 15%", "motion": "stretches As–O"}, {"frequency_cm-1": 830, "symmetry": "Au (∥ b)", "relative_intensity": 24, "raman_active": false, "kinetic_energy": "O 93%", "motion": "stretches As–O"}, {"frequency_cm-1": 854, "symmetry": "Bg", "relative_intensity": null, "raman_active": true, "kinetic_energy": "O 84%, As 16%", "motion": "stretches As–O"}, {"frequency_cm-1": 855, "symmetry": "Bu (⊥ b)", "relative_intensity": 34, "raman_active": false, "kinetic_energy": "O 85%, As 15%", "motion": "stretches As–O"}, {"frequency_cm-1": 870, "symmetry": "Ag", "relative_intensity": null, "raman_active": true, "kinetic_energy": "O 97%", "motion": "stretches As–O"}, {"frequency_cm-1": 874, "symmetry": "Au (∥ b)", "relative_intensity": 19, "raman_active": false, "kinetic_energy": "O 90%", "motion": "stretches As–O"}]}, "structure": {"cell": {"a": 8.566, "b": 11.747, "c": 7.625, "beta": 112.7}, "sites": [["Cs", "4e", 0, 0.0763, 0.25], ["As", "4e", 0, 0.4311, 0.25], ["As", "8f", 0.1222, 0.3267, 0.9284], ["O", "8f", 0.1038, 0.3244, 0.68], ["O", "8f", 0.1131, 0.3417, 0.1707], ["O", "8f", 0.1403, 0.4896, 0.9272], ["O", "8f", 0.1504, 0.1734, 0.9702]], "relaxed_in": "r²SCAN", "starting_structure": "a measured one from the Crystallography Open Database"}, "ground_state": {"method": "r²SCAN", "program": "dft", "energy_above_hull_meV_per_atom": 0, "magnetic_order": "none"}, "notes_on_the_results": {"notes": ["The Born charges, as means over directions and each element's atoms, are 1.40 for Cs, 4.12 for As and −1.72 for O. A line's dipole needn't follow from the mean Born charges, since their principal values run from 2.58 to 5.37 for As and from −3.43 to −0.87 for O."]}, "run_times": {"this_property": ["r²SCAN DFPT Γ-point phonons, permittivity and Born charges with their ground state (24 atoms, 30 k-points, further k-points of its own for the field's response): 3.0 min on 4 vCPUs (Intel Xeon 6975P-C)."]}}